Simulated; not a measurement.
{"formula": "Ir3Zn", "space_group": "C2/m", "property": "orbital make-up of the electronic states", "method": {"name": "r²SCAN, with Löwdin's projections of the states", "program": "our DFT code", "known_error": "In our tests on 61 crystals, our DFT code and VASP agreed within 0.05 eV on a centre and 1 point on a share nine times in ten, but another choice of orbitals often changes a share by 10 to 60% of itself, and typically moves a centre by 0.1 eV, or by 0.3 for an early metal's d and 0.7 for a metal's p."}, "notes": ["Our DFT code projects the states on free atoms' orbitals, made orthogonal by Löwdin's method, and our own script averages over energy, so counts and shares are approximate.", "A shell's centre is the mean energy of the middle 80% of its filled states, over all its element's atoms, and its marks are the means around their 10% and 90% points. Its count includes its share of the bonds, so a formally empty shell has one too.", "In our tests against measurement (in arXiv:1505.05245 and arXiv:2007.11150), r²SCAN put the d states of Zn and Cd 1.6 to 3.2 eV too high.", "Energies are from the Fermi level, and states are counted down to −12 eV, or −17 for Zn 3d. A shell may have gaps between its marks, so its centre is a mean and needn't be a level. Weight in a distant band can pull a mark far out, and the centre too.", "Densities of states are of both spins, and are converged to about 5%, except beside narrow peaks and in dips. Those at the Fermi level are averaged over about 0.1 eV, so beside a steep edge they take in its tail.", "The rest of the states lies in shells that aren't named, such as most elements' outer s, or in no orbital, as between the atoms. Most metals' empty p shells aren't projected on, so their neighbours' counts and shares take in part of that weight.", "These states are calculated without spin–orbit coupling, which would split Ir 5d."], "structure": {"cell": {"a": 8.931, "b": 2.736, "c": 4.662, "beta": 99.48}, "sites": [["Ir", "2a", 0, 0, 0], ["Ir", "4i", 0.2545, 0, 0.7534], ["Zn", "2d", 0, 0.5, 0.5]], "relaxed_in": "r²SCAN", "starting_structure": "a calculated one from the Alexandria database"}, "values": {"filled_shells": {"Ir 5d": {"electrons_per_atom": 8.0, "centre_eV": -3.54, "lower_mark_eV": -6.6, "upper_mark_eV": -0.8}, "Zn 3d": {"electrons_per_atom": 10.0, "centre_eV": -7.45, "lower_mark_eV": -7.9, "upper_mark_eV": -6.1}}, "states_at_the_fermi_level_per_eV_per_atom": 0.69, "mean_states_per_eV_per_atom_in_ranges_from_the_fermi_level": {"−1.5 to 0 eV": 0.92, "−0.3 to 0 eV": 0.65, "0 to 0.3 eV": 0.74, "0 to 1.5 eV": 0.68}, "shares_at_the_fermi_level_percent": {"Ir 5d": 90, "Zn 3d": 1, "the rest": 9}, "states_at_the_fermi_level_per_eV_per_atom_of_its_element": {"Ir 5d": 0.82, "Zn 3d": 0.025}}, "ground_state": {"method": "r²SCAN", "program": "our DFT code", "energy_above_hull_meV_per_atom": 34, "magnetic_order": "none"}, "notes_on_the_results": {"notes": ["Within 1.5 eV of the Fermi level the density of states, per eV and atom and averaged over about 0.1 eV, is highest (1.09) at −1.35 eV. Within 1.5 eV of the Fermi level it is lowest (0.46) at the upper end of that range.", "The remaining notes are on the crystal's structure and ground state.", "The crystal lies 34 meV per atom above another structure of this formula, one from OQMD in space group Imm2."]}, "run_times": {"this_property": ["Our DFT code, r²SCAN single point with density of states (4 atoms, 1,568 k-points, 8,750-point k-mesh for the density of states): 36 s on 16 vCPUs (Intel Xeon)."]}}